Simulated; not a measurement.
{"formula": "FeSe2", "space_group": "Pnnm", "property": "sound speeds, the Debye temperature, and rough estimates of the thermal conductivity", "method": {"name": "Christoffel's equation for sound, starting from the crystal as relaxed in rev-vdW-DF2", "program": "VASP 6.6.1", "run_in": "rev-vdW-DF2", "by_quantity": ["Debye temperature, longitudinal speed of sound, transverse speed of sound: rev-vdW-DF2, from the elastic constants"], "in_general": "The elastic constants, from strained cells in the ground state's own method, give the speeds and the Debye temperature. Cahill's model gives the conductivity of a glass, and Slack's formula a rough one for the crystal, with no scattering calculated and the anharmonicity guessed from Poisson's ratio. In our test on 51 measured crystals, with r²SCAN's elastic constants, Slack's was typically off by a factor of 2.6, either way. The ground state's own program gives the stresses. Our own scripts fit the elastic constants to them, and apply the published formulas."}, "structure": {"cell": {"a": 4.791, "b": 5.761, "c": 3.578}, "sites": [["Fe", "2a", 0, 0, 0], ["Se", "4g", 0.2182, 0.3665, 0]], "relaxed_in": "rev-vdW-DF2", "starting_structure": "a measured one from the Crystallography Open Database"}, "values": {"longitudinal_sound_speed_of_a_polycrystal_in_km/s": 5.93, "shear_sound_speed_of_a_polycrystal_in_km/s": 3.64, "Debye_mean_of_the_sound_speeds_in_km/s": 4.0, "highest_sound_speed_in_any_direction_in_km/s": 6.47, "lowest_sound_speed_in_any_direction_in_km/s": 3.15, "acoustic_impedance_of_a_polycrystal_in_MRayl": 42.6, "Debye_temperature_from_the_elastic_constants_in_K": 468, "least_lattice_thermal_conductivity_at_300_K_by_Cahill's_model_in_W/(m_K)": 0.99, "lattice_thermal_conductivity_at_300_K_by_Slack's_formula_in_W/(m_K)": 37.9}, "notes_on_the_results": {"notes": ["Sound, from the elastic constants by VASP's rev-vdW-DF2: in a polycrystal 5.93 km/s lengthwise and 3.64 in shear, from a bulk modulus of 126 GPa, a shear modulus of 95.2 GPa and a density of 7.19 g/cm³. Its acoustic impedance is 42.6 MRayl.", "The three waves' speeds in km/s are 5.60, 4.05 and 3.83 along a; 6.47, 4.05 and 3.16 along b; 5.79, 3.83 and 3.16 along c. Over all directions they range from 3.15 to 6.47.", "Debye temperature: 468 K, from a mean speed of 4.00 km/s, which is over the single crystal's directions and weights the slowest waves most.", "Cahill's model gives 0.99 W/(m K) at 300 K for the conductivity that its lattice would have as a glass, which is roughly the least that it could have.", "Slack's formula gives 38 W/(m K) at 300 K, for 6 atoms in the primitive cell and a Grüneisen parameter of 1.28, which is only guessed from Poisson's ratio, 0.20. No scattering of phonons was calculated."]}, "run_times": {"this_calculation": ["The learned potential PET-OMat, finite-difference Hessian to precondition DFT's relaxation, 6 runs (6 atoms): 7 to 9 s each on 4 vCPUs (Intel Xeon), summing to 44 s.", "VASP, rev-vdW-DF2 relaxation in a fixed cell for the elastic constants, 6 runs (6 atoms, 3,192 k-points): from 8.3 min (2 steps) to 13 min (3 steps) on 16 vCPUs, summing to 71 min.", "Together these used 19 vCPU-hours."]}}